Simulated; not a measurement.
{"formula": "CsSnI3", "space_group": "Pnma", "property": "electronic permittivity and Born charges", "method": {"name": "HSE06 perturbation theory, with the ions held, on the structure from r²SCAN+rVV10", "program": "dft", "known_error": "In our tests of HSE06 on 19 crystals without moments, the electronic permittivity was typically 2% from the measured one, and at worst 35% too low."}, "notes": ["Those differ slightly, which adds to the error of any difference between the runs, and can by itself fail a check.", "The indices and the reflectance, at normal incidence, hold well below the gap and above the vibrations, and the polarisability is by Clausius and Mossotti's relation. A single permittivity is a mean over directions, and the single index and the reflectance follow from the mean electronic permittivity. The principal indices are listed lowest first, and the birefringence is their spread.", "Tensors have x along a and y in the plane of a and b, and a Born tensor is that of the atom at its site's listed position, with a row for each direction of the field. An element's sites are numbered in the structure's order.", "The structure's stability wasn't tested in HSE06.", "The values leave out spin–orbit coupling.", "The remaining notes are on the crystal's structure and ground state.", "The gap of a halide in r²SCAN+rVV10 is typically 25 to 35% too narrow, by our tests.", "With spin–orbit coupling a gap in r²SCAN+rVV10 is usually too narrow, so it needn't be nearer the real one than the gap without."], "caution": "Some of these results are doubtful; see the notes after them.", "values": {"electronic_permittivity": 4.73, "refractive_index": 2.17, "principal_refractive_indices": [2.114, 2.115, 2.289], "birefringence": 0.175, "reflectance_below_the_gap": 0.137, "electronic_polarisability_Å3_per_formula_unit": 28.7, "electronic_permittivity_tensor": [[4.47, 0, 0], [0, 5.24, 0], [0, 0, 4.47]], "born_charges_e": [{"site": "Cs", "mean": 1.42, "tensor": [[1.54, 0, -0.1], [0, 1.12, 0], [0.13, 0, 1.6]]}, {"site": "Sn", "mean": 3.47, "tensor": [[2.78, 0, 0.49], [0, 4.75, 0], [0.46, 0, 2.9]]}, {"site": "I1", "mean": -1.35, "tensor": [[-1.31, 0, -0.73], [0, -0.74, 0], [-0.66, 0, -2.01]]}, {"site": "I2", "mean": -1.72, "tensor": [[-1.41, 0, -0.51], [0, -2.77, 0], [-0.46, 0, -0.98]]}, {"site": "I3", "mean": -1.82, "tensor": [[-1.61, 0, -0.05], [0, -2.36, 0], [-0.05, 0, -1.5]]}]}, "structure": {"cell": {"a": 10.393, "b": 4.711, "c": 17.707}, "sites": [["Cs", "4c", 0.0856, 0.25, 0.1694], ["Sn", "4c", 0.3442, 0.25, 0.9383], ["I", "4c", 0.204, 0.25, 0.791], ["I", "4c", 0.3349, 0.25, 0.4993], ["I", "4c", 0.4678, 0.25, 0.1183]], "relaxed_in": "r²SCAN+rVV10", "starting_structure": "a measured one from the Crystallography Open Database"}, "ground_state": {"method": "r²SCAN+rVV10", "program": "dft", "energy_above_hull_meV_per_atom": 0, "magnetic_order": "none"}, "notes_on_the_results": {"notes": ["The field's k-mesh was a little too coarse. So HSE06's response is corrected by two thirds of the change that r²SCAN shows from that mesh to a converged one, since HSE06's electronic permittivity changed by about that share in our tests. Uncorrected, the mean electronic permittivity is 4.64.", "The remaining notes are on the crystal's structure and ground state.", "The ground state's band edges weren't searched for again with spin–orbit coupling, so its gap with that may be too wide."]}, "run_times": {"this_property": ["HSE06 single point (20 atoms, 6 k-points): 30 s on 16 vCPUs (AMD EPYC).", "HSE06 DFPT permittivity and Born charges with their ground state (20 atoms, 6 k-points): 23 min on 32 vCPUs (AMD EPYC).", "r²SCAN DFPT permittivity and Born charges with their ground state (20 atoms, 6 k-points): 2.5 min on 16 vCPUs (AMD EPYC).", "r²SCAN DFPT permittivity and Born charges with their ground state (20 atoms, 20 k-points, further k-points of its own for the field's response): 2.2 min on 16 vCPUs (Intel Xeon).", "Together these used 13 vCPU-hours."]}}